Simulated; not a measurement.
{"formula": "Mg8Ir2Cu", "space_group": "C2/m", "property": "Mössbauer parameters", "of": {"nucleus": "193Ir"}, "method": {"name": "r²SCAN", "program": "dft", "known_error": "These runs use's own PAW data, which differ from the ground state's."}, "notes": ["Spin–orbit coupling is left out, which can move the gradients at and beside Ir. In our tests it moved some heavy elements' by next to nothing, and Bi's in Bi₂Se₃ by over half."], "values": {"sites": {"Ir": {"isomer_shift_mm_per_s": 0.69, "quadrupole_splitting_mm_per_s": -1.51, "Vzz_1e21_V_per_m2": -9.43, "asymmetry": 0.47, "Vzz_axis": "at 62° to its shortest bond (to Mg)"}}}, "structure": {"cell": {"a": 14.52, "b": 4.467, "c": 6.542, "beta": 112.86}, "sites": [["Mg", "4i", 0.1221, 0, 0.4361], ["Mg", "4i", 0.1678, 0, 0.913], ["Mg", "4i", 0.3262, 0, 0.7694], ["Mg", "4i", 0.4754, 0, 0.2622], ["Ir", "4i", 0.3048, 0, 0.3372], ["Cu", "2a", 0, 0, 0]], "relaxed_in": "r²SCAN", "starting_structure": "a calculated one from the Alexandria database"}, "ground_state": {"method": "r²SCAN", "program": "dft", "energy_above_hull_meV_per_atom": 71, "magnetic_order": "none"}, "notes_on_the_results": {"notes": ["The parameters are for atoms at rest. Velocities are for the γ ray of 73 keV. The splitting has the sign of eQVzz, for the ground level's tabulated quadrupole moment Q of +751 mb (Stone, IAEA, INDC(NDS)-0833, 2021).", "By Löwdin's projections in the DFT code, Ir's d orbitals hold 8.84 electrons, and dxy + dx²−y² − (dxz + dyz)/2 − dz² is −0.01, with z along the axis of Vzz. These counts move charge from anions to cations, so they compare only between sites with like neighbours, and to about 0.03 electron. A positive imbalance makes Vzz more positive, but uneven p orbitals, which aren't counted, often outweigh it.", "The isomer shift is against Ir metal, from the density at the nucleus by a straight line that is fitted to the measured shifts of 7 sites. So few sites make the known error itself unsure, and five of them are complex ions, which we calculated in salts of our own choice."]}, "run_times": {"this_property": ["r²SCAN single point with electric field gradients (11 atoms, 1,024 k-points): 2.4 min on 4 vCPUs (Intel Xeon).", "r²SCAN single point with electric field gradients on a coarser k-mesh as a check (11 atoms, 480 k-points): 80 s on 4 vCPUs (Intel Xeon).", "r²SCAN single point (11 atoms, 480 k-points): 17 s on 16 vCPUs (AMD EPYC).", "Together these used 20 vCPU-minutes."]}}